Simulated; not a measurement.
{"formula": "MnCo2NiGa4", "space_group": "R-3m", "property": "relaxed structure and formation energy", "method": {"name": "r²SCAN", "program": "dft", "known_error": "On magnetic metals in our tests, it missed measured formation enthalpies by 0.08 eV per atom and volumes by 2% on average. Its competing phases and elements may have used any of our builds. Put on one zero, their energies agreed within 0.13 meV per atom in nine of ten, but about one magnetic run in fifty ended in another state."}, "notes": ["A learned potential took the relaxation's first steps, and DFT finished it. No distortion of lower symmetry was looked for, except any that an order of spins or orbitals brings, so the crystal may be unstable against one.", "The hull is built from a list of measured and predicted phases of these elements, in the same method. Most of those were relaxed by a learned potential and then loosely by DFT, which in a few left the potential's cell as it was.", "In our tests the cohesive energies of 22 transition metals missed by 0.4 eV per atom on average, and a compound carries its elements' errors in proportion.", "The states at the Fermi level are averaged over about 0.1 eV.", "A label such as Ga1 counts that element's sites, in the structure's order.", "Our list of phases has no other structure of this formula, so none was compared.", "r²SCAN puts the magnetic metals Cr, Fe and Co too low in energy beside many of their compounds, so one that has been made can seem unstable, most of all where that element is among its competing phases. In our tests, the formation energies of CoSb, Co₂P, Zr₂Co, HfCo₂, FeGe, FeSi and Cr₃Si lay about 0.1 to 0.2 eV per atom above measured ones, but those of Pt's alloys with Cr or Fe (CrPt₃, FePt, FePt₃ and Fe₃Pt) lay about as far below.", "A non-collinear magnetic order, of which none was calculated, may be lower.", "r²SCAN can give a metal moments that are too large, or that the real one lacks, and can choose the wrong order."], "values": {"formation_energy_eV_per_atom": -0.188, "energy_above_hull_meV_per_atom": 102, "cohesive_energy_eV_per_atom": 3.77, "band_gap_eV": 0.0, "states_at_fermi_level_per_eV_per_atom": 0.3, "unenhanced_sommerfeld_coefficient_mJ_per_K2_per_mol_of_atoms": 0.7, "density_g_per_cm3": 8.54, "volume_Å3_per_atom": 12.41, "magnetic_order": "ferromagnetic", "kind_of_order_is_decided_in_this_method": true, "net_moment_μB_per_formula_unit": 5.63, "dimensions_of_bonding": 3, "is_polar": false, "nearest_neighbours_Å": {"Ni–Ga": 2.46, "Co–Ga": 2.48, "Mn–Ga": 2.55}, "neighbours": {"Mn": "8 Ga (6 at 2.55 and 2 at 2.61 Å) and 6 Co at 2.90 Å", "Co": "8 Ga at 2.48 to 2.60 Å, 3 Mn at 2.90 Å and 3 Ni at 2.94 Å", "Ni": "8 Ga (2 at 2.46 and 6 at 2.50 Å) and 6 Co at 2.94 Å", "Ga1": "3 Ni at 2.50 Å, 4 Co (1 at 2.51 and 3 at 2.55 Å), 1 Mn at 2.61 Å and 6 Ga (3 at 2.84 and 3 at 2.90 Å)", "Ga2": "1 Ni at 2.46 Å, 4 Co (3 at 2.48 and 1 at 2.60 Å), 3 Mn at 2.55 Å and 3 Ga at 2.90 Å"}, "lowest_mixture_of_other_formulas": [{"formula": "Ni2Ga3", "space_group": "P-3m1", "share_of_atoms": 0.312, "formation_energy_eV_per_atom": -0.426, "structure_is_from": "the Materials Project"}, {"formula": "CoGa2", "space_group": "P4/mmm", "share_of_atoms": 0.295, "formation_energy_eV_per_atom": -0.204, "structure_is_by_analogy": true}, {"formula": "MnCo3Ga2", "space_group": "P-3m1", "share_of_atoms": 0.214, "formation_energy_eV_per_atom": -0.219, "structure_is_by_analogy": true}, {"formula": "Mn2CoGa", "space_group": "Cmcm", "share_of_atoms": 0.179, "formation_energy_eV_per_atom": -0.277, "structure_is_from": "our own calculations"}], "energy_above_that_mixture_meV_per_atom": 102}, "structure": {"cell": {"a": 4.11, "c": 20.354}, "sites": [["Mn", "3a", 0, 0, 0], ["Co", "6c", 0, 0, 0.2516], ["Ni", "3b", 0, 0, 0.5], ["Ga", "6c", 0, 0, 0.1282], ["Ga", "6c", 0, 0, 0.3792]], "relaxed_in": "r²SCAN", "before_relaxation": {"source": "a calculated one from the Alexandria database", "space_group": "R-3m", "cell": {"a": 4.135, "c": 20.327}, "sites": [["Mn", "3a", 0, 0, 0], ["Co", "6c", 0, 0, 0.2551], ["Ni", "3b", 0, 0, 0.5], ["Ga", "6c", 0, 0, 0.1278], ["Ga", "6c", 0, 0, 0.3786]]}}, "notes_on_the_results": {"notes": ["The formation energy is relative to antiferromagnetic δ-Mn (lower in r²SCAN than its usual form), ferromagnetic fcc Co (lower in r²SCAN than its usual form), ferromagnetic fcc Ni and α-Ga."]}, "run_times": {"relaxation_and_ground_state": ["The learned potential PET-OMat, first guess at the structure, which DFT may not use (8 atoms): 8 s on 4 vCPUs (Intel Xeon).", "r²SCAN single point, 6 runs (8 atoms, spin-polarised): from 11 s (108 k-points) to 60 s (500 k-points, light settings) on 4 vCPUs (Intel Xeon), summing to 2.4 min.", "r²SCAN single point, 8 runs (spin-polarised): from 6 s (16 atoms, 256 k-points, light settings) to 70 s (32 atoms, 128 k-points, light settings) on 16 vCPUs, summing to 3.4 min.", "r²SCAN relaxation, 4 runs (spin-polarised): from 10 s (8 atoms, 500 k-points, 6 steps) to 2.6 min (32 atoms, 120 k-points, 10 steps) on 16 vCPUs, summing to 4.9 min.", "r²SCAN single point (16 atoms, 256 k-points, spin-polarised, light settings): 3.6 min on 16 vCPUs (Intel Xeon).", "r²SCAN single point with band energies (8 atoms, 864 k-points, bands at 213 k-points, spin-polarised): 24 s on 16 vCPUs (Intel Xeon).", "Together these used 3.4 vCPU-hours."]}}